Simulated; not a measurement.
{"material": "amorphous SiO₂/largely crystalline HfO₂ with an oxide layer of Te", "family": "dipole layers between amorphous silica and largely crystalline hafnia", "design": {"dopant": "Te", "codopant": null, "share": 50}, "added_cations_1e14_per_cm2": {"Te": 7.26}, "method": "Learned potentials made this structure. NEP89 quenched the two films, and PET-MAD relaxed them, and then, with every mass set to 25 u, melted the middle of the stack at 5000 K, held it at 3200 K for 4.5 ps, cooled it to 1400 K in 9 ps and then to 100 K, and relaxed it. r²SCAN at 500 eV (PAW, Γ point, dipole correction) then relaxed it for up to 12 steps, towards 0.12 eV/Å. Atoms tagged 0 stayed where the potentials put them, and those tagged 2 moved as one body. The undoped stacks' and crystalline oxides' values were calculated beforehand in the DFT code, with the same PAW files. A threshold shift is the vacuum step of a blank, which is the same stack with a layer of HfO₂, less this stack's.", "check_against_measurements": "This method missed its check: for six elements, differences between mean shifts were 0.32 V off, where 0.25 was allowed and predicting no change gives 0.44. That supports a large change's direction, and not its size. The other quantities are unchecked. No measured shift was compared for Te.", "limits": "There is no silicon channel, gate metal or fixed charge, and the layer was put at the interface by hand. The potentials have no explicit long-range electrostatics. PET-MAD's energies favour large dipoles more than r²SCAN's do, so it probably exaggerates differences between layers. The slab's free faces can set its gap. The melt's height is fixed by an assumed volume for each oxide, which the added thickness mostly repeats.", "note": "This is one small glass. Its step scatters from glass to glass by 0.6 to 1.2 V, depending on the layer, so only the mean of many is a prediction. A state's shares are as the DFT code divides it among the atoms, and another division would give other shares.", "zero_of_the_shifts": "The blank only adds HfO₂ to HfO₂, which should shift nothing, yet its vacuum step lies 0.26 ± 0.05 V from that of the stack with no layer, for an unknown cause. So the zero of these shifts is unsure by about that much, and those from the blank were mostly more negative than the measured ones.", "threshold_shift_of_all_cells_V": {"mean": -0.907, "standard_error": 0.072, "cells": 128, "mean_from_the_stack_with_no_layer": -0.642}, "r2SCAN": {"vacuum_step_hafnia_less_silica_eV": 0.597, "slab_gap_eV": 1.939, "highest_filled_state_shares": {"O": 0.95, "Si": 0.0, "Hf": 0.05, "Te": 0.0}, "lowest_empty_state_shares": {"O": 0.41, "Si": 0.02, "Hf": 0.0, "Te": 0.57}, "threshold_shift_V": -1.563, "largest_force_left_eV_per_angstrom": 0.703, "dopants": {"Te": {"effective_coordination_number": 3.06, "oxygen_bond_angstrom": 1.892, "share_of_its_oxygens_on_Si": 0.38, "share_of_its_oxygens_on_Hf": 0.38}}, "Si_O_Si_bridges": 44, "oxygens_on_one_Si": 9, "O_O_bonds": 0}, "HSE06_on_that_structure": {"vacuum_step_hafnia_less_silica_eV": 0.594, "slab_gap_eV": 2.954}, "structure_from_the_learned_potentials": {"cell_angstrom": [10.5, 10.5, 30.0], "elements": "O Si Si Si O O O Si O O O O O O O Si O O Si Si O O Si O O Si O O Si O Si O Si O Si O O O Si O O O O O Si Si O O O Si O O O O Si O O Si O O O O O Si O Si O Si Si Si O O O O Hf O O O Hf Hf O Hf O Hf Hf O O Hf O O O O Hf O O O O Hf Hf O O O Hf O O Hf O O O O Hf O Hf Hf O O Hf Hf Hf O O O O O O O O O Hf O O Hf Hf Hf Hf O O O O Hf O O O O Te Te O O O O O O Te O O O Te O O Te Te O O O O Te Te O", "tags": "000101011001010100111011011100010111100000010000100101010111101011000101121212111112222212121112122222221121222112121211212212111121221211222111111111111111111111111111", "positions_angstrom": [[7.743, 0.365, 5.558], [9.655, 6.299, 8.176], [7.18, 1.645, 6.433], [7.98, 6.166, 10.583], [1.966, 5.513, 5.76], [2.908, 4.226, 9.628], [10.245, 7.582, 7.391], [1.743, 8.95, 10.211], [1.708, 10.449, 10.876], [6.762, 8.245, 5.363], [7.498, 1.3, 8.011], [1.534, 8.687, 13.252], [8.402, 5.485, 7.526], [5.773, 4.308, 12.373], [0.429, 5.288, 8.098], [7.961, 8.666, 14.003], [3.124, 0.401, 6.784], [3.268, 7.054, 7.522], [0.233, 8.045, 12.508], [2.174, 3.981, 11.024], [7.131, 7.444, 10.948], [9.973, 4.476, 5.806], [4.311, 7.438, 10.945], [4.474, 6.591, 12.302], [5.882, 6.712, 7.351], [10.238, 5.121, 12.18], [5.083, 8.862, 11.046], [7.106, 9.359, 12.716], [1.796, 0.036, 7.654], [5.55, 1.588, 6.233], [4.544, 6.226, 8.109], [0.372, 8.324, 10.863], [3.195, 3.532, 8.201], [9.155, 6.665, 9.627], [9.323, 2.321, 12.102], [7.999, 9.988, 15.071], [7.894, 2.78, 11.419], [1.057, 1.199, 8.548], [6.973, 10.341, 8.56], [4.412, 6.795, 5.224], [4.245, 4.676, 7.726], [9.366, 8.758, 5.372], [4.045, 2.17, 8.309], [1.985, 2.385, 10.962], [7.913, 9.271, 5.952], [8.308, 4.665, 6.129], [7.144, 5.593, 5.325], [2.264, 9.379, 8.7], [6.319, 8.03, 14.547], [2.872, 6.86, 5.944], [5.365, 10.351, 8.202], [4.721, 6.514, 9.682], [7.734, 9.245, 7.601], [2.787, 7.877, 10.759], [6.051, 6.814, 5.739], [10.077, 1.617, 10.844], [7.751, 3.126, 6.103], [6.689, 8.977, 11.246], [9.357, 8.667, 13.012], [3.108, 4.366, 12.273], [0.335, 6.437, 12.888], [1.903, 3.441, 7.189], [8.698, 5.491, 11.839], [0.908, 4.65, 6.666], [0.777, 4.79, 10.977], [4.392, 5.11, 12.981], [0.64, 10.018, 6.683], [0.274, 8.526, 6.192], [4.538, 0.976, 7.351], [1.053, 1.298, 10.235], [1.712, 7.989, 5.554], [1.664, 0.943, 13.971], [8.475, 2.093, 19.077], [2.182, 5.807, 22.955], [9.836, 2.371, 20.615], [10.155, 2.312, 22.748], [6.017, 9.312, 19.16], [2.183, 9.307, 22.958], [4.646, 2.329, 20.637], [4.84, 5.691, 20.581], [8.725, 4.09, 17.439], [10.04, 5.89, 20.572], [0.793, 0.536, 21.109], [3.649, 9.306, 24.355], [6.313, 0.563, 23.253], [7.428, 2.314, 22.956], [4.9, 5.812, 22.771], [6.313, 7.561, 23.254], [3.265, 9.397, 19.147], [4.944, 0.56, 24.728], [1.967, 7.94, 17.204], [7.759, 4.063, 24.772], [9.912, 9.364, 20.665], [6.082, 3.956, 21.021], [0.747, 4.075, 21.101], [7.426, 9.312, 22.958], [8.512, 9.411, 19.131], [3.648, 2.306, 24.355], [8.905, 2.311, 24.336], [10.198, 7.561, 24.703], [7.757, 0.564, 24.771], [10.154, 5.81, 22.748], [3.648, 5.806, 24.353], [4.9, 9.312, 22.772], [8.783, 7.528, 20.924], [2.095, 0.615, 19.445], [2.5, 7.556, 24.772], [6.03, 0.531, 21.157], [2.501, 4.056, 24.771], [4.944, 7.558, 24.728], [1.069, 0.556, 23.236], [8.813, 4.271, 20.327], [2.005, 7.761, 19.304], [1.069, 4.056, 23.233], [3.513, 4.109, 20.913], [2.5, 0.556, 24.776], [7.254, 3.84, 18.95], [8.905, 5.81, 24.336], [2.047, 3.966, 19.418], [3.544, 0.576, 20.937], [10.199, 4.058, 24.704], [3.221, 9.452, 15.186], [10.196, 0.561, 24.704], [4.944, 4.06, 24.729], [7.273, 7.68, 17.237], [4.901, 2.313, 22.772], [8.752, 0.582, 21.052], [0.727, 9.382, 19.136], [7.316, 0.524, 19.614], [3.595, 7.359, 20.538], [2.183, 2.305, 22.958], [4.623, 9.274, 20.64], [1.068, 7.557, 23.233], [8.904, 9.31, 24.336], [7.342, 7.661, 19.493], [7.428, 5.812, 22.956], [4.678, 6.852, 16.704], [6.035, 7.585, 21.13], [7.759, 7.561, 24.77], [6.313, 4.062, 23.254], [10.154, 9.311, 22.748], [7.04, 4.968, 9.923], [6.036, 4.22, 17.143], [3.262, 2.314, 19.106], [1.565, 9.54, 16.293], [5.718, 8.361, 16.279], [10.318, 5.947, 16.131], [0.753, 2.292, 19.251], [8.652, 7.453, 14.959], [1.127, 5.874, 19.283], [2.084, 0.486, 17.304], [0.826, 7.673, 21.078], [4.349, 4.893, 16.784], [7.23, 10.038, 10.117], [6.061, 1.35, 13.706], [3.798, 5.206, 18.677], [10.292, 4.046, 16.437], [8.965, 1.274, 13.263], [1.393, 4.031, 17.363], [6.292, 3.467, 10.801], [9.304, 7.466, 16.808], [6.455, 5.808, 19.287], [10.039, 3.613, 12.82], [6.014, 2.167, 19.108], [4.496, 5.037, 14.531], [7.593, 1.338, 14.655], [2.795, 10.166, 13.401], [9.061, 6.632, 18.583]]}, "structure_after_r2SCAN": {"cell_angstrom": [10.5, 10.5, 30.0], "elements": "O Si Si Si O O O Si O O O O O O O Si O O Si Si O O Si O O Si O O Si O Si O Si O Si O O O Si O O O O O Si Si O O O Si O O O O Si O O Si O O O O O Si O Si O Si Si Si O O O O Hf O O O Hf Hf O Hf O Hf Hf O O Hf O O O O Hf O O O O Hf Hf O O O Hf O O Hf O O O O Hf O Hf Hf O O Hf Hf Hf O O O O O O O O O Hf O O Hf Hf Hf Hf O O O O Hf O O O O Te Te O O O O O O Te O O O Te O O Te Te O O O O Te Te O", "tags": "000101011001010100111011011100010111100000010000100101010111101011000101121212111112222212121112122222221121222112121211212212111121221211222111111111111111111111111111", "positions_angstrom": [[7.743, 0.365, 5.558], [9.655, 6.299, 8.176], [7.18, 1.645, 6.433], [8.009, 6.167, 10.676], [1.966, 5.513, 5.76], [2.868, 4.276, 9.577], [10.245, 7.582, 7.391], [1.744, 8.964, 10.224], [1.718, 10.472, 10.852], [6.762, 8.245, 5.363], [7.498, 1.3, 8.011], [1.247, 9.022, 13.361], [8.402, 5.485, 7.526], [6.012, 4.578, 12.703], [0.429, 5.288, 8.098], [7.875, 8.764, 13.96], [3.124, 0.401, 6.784], [3.268, 7.054, 7.522], [0.171, 8.131, 12.537], [2.335, 3.993, 11.048], [7.164, 7.465, 11.033], [9.973, 4.476, 5.806], [4.32, 7.471, 10.937], [4.494, 6.67, 12.311], [5.882, 6.712, 7.351], [10.41, 5.234, 12.276], [5.1, 8.89, 10.962], [7.017, 9.538, 12.684], [1.796, 0.036, 7.654], [5.55, 1.588, 6.233], [4.544, 6.226, 8.109], [0.373, 8.354, 10.887], [3.195, 3.532, 8.201], [9.11, 6.66, 9.609], [9.566, 2.453, 12.213], [7.852, 10.205, 14.923], [8.192, 3.025, 11.527], [1.057, 1.199, 8.548], [6.973, 10.341, 8.56], [4.412, 6.795, 5.224], [4.245, 4.676, 7.726], [9.366, 8.758, 5.372], [4.045, 2.17, 8.309], [2.148, 2.391, 10.915], [7.913, 9.271, 5.952], [8.308, 4.665, 6.129], [7.144, 5.593, 5.325], [2.264, 9.379, 8.7], [6.366, 8.096, 14.516], [2.872, 6.86, 5.944], [5.365, 10.351, 8.202], [4.709, 6.536, 9.675], [7.734, 9.245, 7.601], [2.787, 7.911, 10.795], [6.051, 6.814, 5.739], [10.216, 1.742, 10.905], [7.751, 3.126, 6.103], [6.694, 9.005, 11.234], [9.152, 8.534, 12.868], [3.42, 4.306, 12.187], [0.493, 6.561, 12.983], [1.903, 3.441, 7.189], [8.893, 5.639, 11.906], [0.908, 4.65, 6.666], [0.972, 4.856, 11.109], [4.485, 5.228, 13.073], [0.64, 10.018, 6.683], [0.274, 8.526, 6.192], [4.538, 0.976, 7.351], [1.132, 1.35, 10.232], [1.712, 7.989, 5.554], [1.321, 1.346, 13.66], [8.675, 2.782, 19.142], [2.367, 6.486, 23.017], [10.027, 3.042, 20.682], [10.34, 2.99, 22.81], [6.165, 10.015, 19.229], [2.368, 9.986, 23.02], [4.851, 3.018, 20.714], [5.047, 6.351, 20.664], [9.01, 4.755, 17.464], [10.218, 6.553, 20.677], [0.973, 1.179, 21.139], [3.834, 9.985, 24.417], [6.498, 1.242, 23.315], [7.613, 2.993, 23.018], [5.086, 6.491, 22.833], [6.498, 8.24, 23.316], [3.397, 10.067, 19.321], [5.129, 1.239, 24.79], [2.274, 8.613, 17.319], [7.944, 4.742, 24.834], [10.092, 10.043, 20.687], [6.286, 4.629, 21.079], [0.926, 4.746, 21.174], [7.611, 9.991, 23.02], [8.677, 10.086, 19.153], [3.834, 2.984, 24.417], [9.09, 2.99, 24.398], [10.383, 8.24, 24.765], [7.942, 1.243, 24.833], [10.339, 6.489, 22.81], [3.832, 6.485, 24.415], [5.085, 9.99, 22.834], [8.968, 8.193, 20.902], [2.32, 1.328, 19.534], [2.686, 8.234, 24.833], [6.219, 1.214, 21.215], [2.686, 4.735, 24.833], [5.129, 8.236, 24.79], [1.254, 1.235, 23.298], [9.011, 4.962, 20.378], [2.206, 8.394, 19.396], [1.254, 4.735, 23.295], [3.695, 4.792, 20.986], [2.685, 1.234, 24.838], [7.47, 4.513, 19.0], [9.09, 6.489, 24.398], [2.221, 4.643, 19.502], [3.739, 1.291, 21.022], [10.384, 4.737, 24.766], [2.958, 10.121, 15.219], [10.381, 1.24, 24.766], [5.129, 4.738, 24.791], [7.239, 8.358, 17.25], [5.086, 2.992, 22.834], [8.938, 1.244, 21.089], [0.88, 10.06, 19.047], [7.496, 1.208, 19.67], [3.796, 7.983, 20.571], [2.368, 2.984, 23.019], [4.816, 9.965, 20.731], [1.253, 8.236, 23.295], [9.089, 9.989, 24.398], [7.471, 8.355, 19.514], [7.612, 6.49, 23.018], [4.711, 7.154, 16.59], [6.224, 8.271, 21.18], [7.944, 8.24, 24.832], [6.498, 4.741, 23.316], [10.339, 9.99, 22.81], [7.033, 4.928, 10.204], [6.293, 4.815, 17.201], [3.469, 3.012, 19.168], [1.577, 10.221, 16.676], [5.707, 8.658, 16.184], [10.689, 6.754, 16.353], [0.947, 2.979, 19.322], [8.691, 7.746, 15.07], [1.275, 6.537, 19.355], [2.414, 1.172, 17.405], [1.01, 8.395, 21.111], [4.517, 5.232, 16.938], [7.27, 10.036, 10.096], [6.336, 1.811, 13.063], [3.989, 5.806, 18.724], [10.559, 4.84, 16.461], [9.12, 1.391, 13.345], [1.637, 4.688, 17.411], [6.409, 3.436, 11.28], [9.398, 8.113, 16.83], [6.628, 6.476, 19.341], [10.234, 3.747, 12.959], [6.208, 2.855, 19.166], [4.302, 5.222, 14.612], [7.562, 1.526, 14.429], [2.495, 10.52, 13.412], [9.118, 7.29, 18.524]]}, "run_times": ["melt and quench of 2 cells with the learned potential PET-MAD, 64 runs (168 atoms): 2,813 to 6,024 s each on 4 vCPUs (AMD EPYC, Intel Xeon).", "r²SCAN relaxation, 128 runs (168 atoms): 122 to 810 s each on 16 vCPUs (AMD EPYC, Intel Xeon).", "HSE06 single point, 4 runs (168 atoms): 427 to 714 s each on 16 vCPUs (AMD EPYC, Intel Xeon)."]}